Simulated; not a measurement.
{"material": "amorphous Ge₂₈Si₈Te₆₄", "family": "selector and phase-change alloys", "design": {"base": "Te", "second": "Ge", "second_percent": 28, "third": "Si", "third_percent": 8, "fourth": null, "fourth_percent": 0}, "nominal_atomic_percent": {"Ge": 28.0, "Si": 8.0, "Te": 64.0}, "method": "One cell of this glass, which learned potentials quenched from the melt and DFT then relaxed. One cell's values scatter about the glass's. The melts were cooled under a load, which was chosen to bring six trial glasses near their measured densities. So fast a quench leaves more disorder than a real glass has, and the composition may really crystallise or unmix. VASP then calculated the cells in r²SCAN+rVV10 at one k-point, without spin. A cell counts as relaxed if no force is over 0.15 eV/Å. A learned potential proposes how the ions follow a strain or a field, and directions in which it slides are pinned. That can leave one cell's modulus a fifth too high. The moduli are Voigt's averages, an upper bound. Neighbours are counted within 0.4 Å of the sum of their covalent radii but not across four-membered rings, and their means are over the atoms. The mean bond length averages each kind of bond's median. The formation energy is from the elements' crystals and molecules, whose runs had their own cutoff and k-meshes, with no correction. The electrons' responses are plain r²SCAN's. The spectrum is of independent electrons on a finer mesh, with the empty bands raised by HSE06's shift. Tauc's line is fitted where α is 100,000 to 400,000 per cm. The index is at 1550 nm, from that spectrum alone. The index leaves out the defects' absorption, below the Tauc gap or under 0.25 eV in r²SCAN. A nearly gapless cell's index can be a fifth from the others'.", "check_against_measurements": {"summary": "Against measurements on chalcogenide films and glasses, this method's mean error, and its root-mean-square error in a change, were: density 3% low and 4% (32 cases, and 1 with no value); Young's modulus 14% low and 20% (32 cases); index 7% high and 11% (18 cases); dielectric constant κ 4% high and 24% (8 cases, and 2 with no value); Tauc gap 22% low and 29% (27 cases). Over amorphous materials of all sorts, they were 1% high and 2% for 50 bond lengths, and 1% high and 13% for 53 coordination numbers. Between like materials the Tauc gap did no better than predicting no change. There were too few cases to judge dielectric constant κ. No formation energy or thermal conductivity was compared.", "properties": {"density": {"bar": "met", "least_change_taken_as_resolved": "10%"}, "Young's modulus": {"bar": "missed, with an error in a change of 20%, against a bar of 13% and 44% for predicting no change", "least_change_taken_as_resolved": "22%"}, "refractive index": {"bar": "missed, with an error in a change of 11%, against a bar of 3.5% and 22% for predicting no change", "least_change_taken_as_resolved": "13%"}, "mean bond length": {"bar": "missed, with an error in a change of 2.7% among films, against a bar of 2% and 22% for predicting no change", "least_change_taken_as_resolved": "4%"}, "mean coordination number": {"bar": "missed, with an error in a change of 13% (15% among films), against a bar of 10% and 69% for predicting no change", "least_change_taken_as_resolved": "17%"}}, "failed": {"Tauc gap, between like materials": "an error in a change of 29%, against a bar of 9% and 24% for predicting no change"}}, "atoms_in_the_cell": {"Ge": 28, "Si": 8, "Te": 64}, "density_g_per_cm3": 5.075, "youngs_modulus_gpa": 18.25, "mean_coordination": 2.78, "mean_bond_length_angstrom": 2.649, "formation_energy_ev_per_atom": 0.058, "refractive_index": 3.971, "tauc_gap_ev": 0.555, "bulk_modulus_gpa": 15.273, "shear_modulus_gpa": 7.015, "hse06_gap_between_levels_at_gamma_ev": 0.579, "failures": ["It gave no response to a field. Its ε∞ was very uneven or far too large, as a level in the gap can make it, and is left out."], "structure_from_the_learned_potential": {"cubic_cell_side_angstrom": 14.927, "positions_angstrom": {"Ge": [[6.831, 1.685, 13.034], [2.262, 12.238, 14.247], [0.108, 4.193, 13.727], [12.141, 3.38, 6.638], [4.186, 14.87, 10.62], [4.305, 9.221, 1.645], [2.875, 7.039, 4.375], [4.664, 0.914, 14.19], [1.078, 2.129, 2.001], [6.997, 5.581, 12.25], [9.863, 4.3, 13.733], [10.161, 14.747, 1.159], [5.983, 6.228, 3.619], [4.307, 14.548, 7.274], [3.694, 6.591, 10.811], [11.66, 5.872, 2.775], [10.378, 11.254, 0.13], [0.835, 11.4, 3.005], [8.138, 4.982, 4.032], [5.923, 14.733, 3.699], [7.837, 0.564, 0.225], [8.901, 1.342, 5.449], [9.596, 9.551, 8.481], [2.09, 6.123, 7.959], [5.053, 12.974, 2.158], [9.484, 12.622, 11.44], [4.005, 4.213, 10.273], [11.903, 13.657, 5.161]], "Si": [[12.975, 11.005, 9.837], [1.507, 7.205, 11.447], [14.747, 10.495, 12.216], [6.257, 12.117, 9.566], [14.347, 11.469, 6.313], [12.826, 3.794, 2.258], [9.236, 6.764, 5.249], [11.933, 3.72, 10.846]], "Te": [[11.757, 6.311, 5.334], [8.734, 10.711, 13.03], [6.041, 13.528, 14.702], [3.694, 0.401, 4.889], [13.031, 7.847, 1.737], [2.677, 3.184, 12.313], [10.698, 14.435, 12.871], [8.175, 10.342, 6.308], [0.756, 1.892, 4.609], [1.767, 11.342, 5.49], [13.302, 1.709, 10.108], [0.789, 6.859, 5.863], [13.752, 13.752, 7.104], [2.241, 14.787, 8.76], [10.541, 1.203, 7.455], [14.494, 12.695, 10.953], [9.288, 12.375, 2.212], [0.172, 5.902, 9.768], [9.264, 5.984, 1.829], [5.321, 7.501, 12.536], [5.229, 12.087, 7.26], [1.157, 6.694, 13.839], [12.15, 2.51, 0.164], [6.097, 1.328, 8.177], [7.83, 14.058, 10.014], [3.315, 3.809, 7.814], [4.214, 10.391, 14.3], [9.19, 4.295, 7.838], [5.088, 8.134, 5.267], [6.858, 2.968, 5.944], [3.766, 2.136, 1.46], [7.865, 13.902, 5.214], [6.681, 1.897, 2.287], [12.876, 5.378, 12.496], [9.077, 8.98, 4.059], [14.279, 0.614, 0.689], [1.956, 8.338, 2.331], [2.414, 13.384, 1.8], [13.477, 13.13, 2.923], [4.401, 12.269, 11.215], [13.859, 9.613, 7.956], [7.287, 9.854, 9.922], [3.977, 7.822, 8.574], [5.309, 10.758, 3.521], [0.103, 10.643, 14.721], [0.216, 4.65, 1.774], [12.646, 9.257, 11.611], [12.553, 10.974, 4.536], [10.824, 12.17, 9.191], [1.81, 9.642, 10.975], [9.777, 2.655, 11.542], [12.394, 12.585, 14.059], [3.861, 4.686, 3.953], [5.876, 7.221, 1.196], [11.01, 8.672, 0.062], [2.479, 0.339, 12.757], [9.333, 6.601, 12.384], [11.573, 5.331, 8.922], [9.935, 1.939, 3.118], [12.863, 2.014, 4.12], [14.517, 2.66, 7.82], [7.092, 4.002, 14.364], [8.138, 6.907, 7.502], [6.562, 3.952, 10.266]]}}, "structure_relaxed_by_dft": {"cubic_cell_side_angstrom": 15.053, "positions_angstrom": {"Ge": [[7.094, 1.698, 13.109], [2.292, 12.235, 14.367], [15.045, 4.365, 13.88], [12.357, 3.475, 6.628], [4.183, 0.028, 10.57], [4.29, 9.166, 1.639], [2.814, 7.06, 4.436], [4.896, 0.908, 14.24], [1.253, 2.256, 1.898], [7.088, 5.564, 12.381], [10.107, 4.347, 13.733], [10.277, 14.765, 1.249], [5.928, 6.113, 3.656], [4.344, 14.639, 7.257], [3.711, 6.71, 11.016], [11.673, 5.791, 2.699], [10.398, 11.33, 0.23], [0.903, 11.539, 3.022], [8.102, 4.867, 4.011], [6.011, 14.687, 3.666], [8.008, 0.479, 0.184], [8.933, 1.375, 5.394], [9.753, 9.677, 8.734], [2.094, 6.296, 8.132], [5.228, 12.859, 2.104], [9.518, 12.748, 11.574], [3.949, 4.287, 10.475], [11.956, 13.805, 5.144]], "Si": [[13.047, 11.22, 9.957], [1.52, 7.392, 11.618], [14.824, 10.656, 12.415], [6.3, 12.287, 9.672], [14.464, 11.725, 6.372], [12.938, 3.767, 2.199], [9.154, 6.613, 5.341], [12.052, 3.809, 10.846]], "Te": [[11.729, 5.968, 5.373], [8.824, 10.808, 13.189], [6.168, 13.606, 14.751], [3.796, 0.371, 4.859], [13.049, 7.823, 1.734], [2.505, 3.303, 12.497], [10.771, 14.535, 13.013], [8.363, 10.212, 6.469], [0.787, 2.028, 4.483], [1.766, 11.54, 5.568], [13.549, 1.952, 9.957], [0.782, 7.003, 6.016], [13.772, 14.014, 7.134], [2.238, 14.812, 8.722], [10.698, 1.406, 7.341], [14.514, 12.885, 11.171], [9.261, 12.455, 2.316], [0.173, 6.08, 9.935], [9.256, 6.055, 1.86], [5.473, 7.551, 12.671], [5.317, 12.18, 7.347], [1.104, 6.837, 13.993], [12.362, 2.421, 0.115], [6.098, 1.305, 8.256], [7.864, 14.252, 10.152], [3.296, 3.958, 7.948], [4.243, 10.365, 14.434], [9.087, 4.319, 7.927], [5.1, 8.078, 5.28], [6.877, 2.957, 5.986], [4.041, 2.068, 1.436], [7.928, 14.031, 5.331], [6.832, 1.75, 2.291], [12.875, 5.486, 12.555], [9.383, 8.871, 4.236], [14.512, 0.643, 0.664], [1.886, 8.506, 2.466], [2.563, 13.402, 1.783], [13.625, 13.311, 2.947], [4.441, 12.501, 11.343], [14.009, 9.891, 8.057], [7.348, 10.02, 10.028], [3.989, 7.971, 8.768], [5.447, 10.604, 3.523], [0.063, 10.724, 14.928], [0.18, 4.721, 1.768], [12.716, 9.44, 11.703], [12.72, 11.15, 4.57], [10.85, 12.293, 9.27], [1.783, 9.849, 11.148], [9.964, 2.639, 11.56], [12.4, 12.715, 14.318], [3.774, 4.63, 4.147], [5.587, 6.955, 1.192], [11.102, 8.759, 0.03], [2.616, 0.486, 12.797], [9.465, 6.564, 12.313], [11.586, 5.325, 8.837], [10.02, 1.966, 3.104], [12.993, 2.063, 4.134], [14.779, 3.047, 7.741], [7.315, 3.972, 14.49], [8.145, 6.965, 7.623], [6.504, 3.942, 10.431]]}}, "run_times": ["melt and quench on a learned NEP in LAMMPS, and an anneal on PET-MAD-S 1.6, 6 runs (100 atoms): 968 to 1,077 s each on 4 vCPUs (AMD EPYC).", "r²SCAN+rVV10 relaxation in VASP, 6 runs (100 atoms): 743 to 1,691 s each on 16 vCPUs (AMD EPYC).", "r²SCAN response to a field in VASP, 3 runs (100 atoms): 1,700 to 3,333 s each on 16 vCPUs (AMD EPYC, Intel Xeon).", "r²SCAN+rVV10 force constants in VASP, 3 runs (100 atoms): 490 to 1,037 s each on 16 vCPUs (AMD EPYC, Intel Xeon).", "r²SCAN+rVV10 elastic constants in VASP, 6 runs (100 atoms): 931 to 1,288 s each on 16 vCPUs (AMD EPYC, Intel Xeon).", "HSE06 levels in VASP, 4 runs (100 atoms): 154 to 281 s each on 16 vCPUs (AMD EPYC, Intel Xeon).", "r²SCAN optical spectrum in VASP, 4 runs (100 atoms): 545 to 1,308 s each on 16 vCPUs (AMD EPYC, Intel Xeon).", "r²SCAN response to a field in VASP, with no result: 4,428 s on 16 vCPUs (Intel Xeon)."]}